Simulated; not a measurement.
{"title": "On amorphous Al₂O₃ with 7.2 F per nm², one Al atom takes 1 OCH₃ in exchange for the surface's halide", "sort": "ligand exchange", "process": "A model of a step in thermal atomic layer etching. Materials and reagents are varied systematically, so this pair needn't be a known or workable etch.", "surface": "amorphous Al₂O₃ with 7.2 F per nm². The reacting atom is one of the top Al atoms, chosen for its bonds to F. It starts with 2 O and 2 F as neighbours, of which 1 F is terminal.", "notation": "Each energy is that of its equation's right side less the left, so it's negative where energy is released. What isn't in square brackets is a gas.", "series": [{"series": "On fluorides and fluorinated surfaces, a metal atom takes 1 OCH₃ in exchange for the surface's halide", "what_changes": "the surface", "here": "amorphous Al₂O₃ with 7.2 F per nm²"}, {"series": "On surfaces of Al₂O₃ that end in a halide, a metal atom takes 1 OCH₃ in exchange for the surface's halide", "what_changes": "the face or the site", "here": "amorphous Al₂O₃ with 7.2 F per nm²"}, {"series": "On amorphous Al₂O₃ with 7.2 F per nm², one Al atom takes 1 of an anionic ligand in exchange for the surface's halide", "what_changes": "the ligand", "here": "OCH₃"}, {"series": "On amorphous Al₂O₃ with 7.2 F per nm², one Al atom takes one OCH₃ after another", "what_changes": "their number", "here": 1}], "method": {"slab": "The slab was cut from a glass that the learned potential PET-MAD-S 1.6 quenched from the melt, and that r²SCAN+rVV10 relaxed to zero stress. Its lower part is held, and carries three split water molecules. That potential placed the water, and annealed the slab, and r²SCAN+rVV10 then chose among several forms. The top's F atoms took the places of the hydroxyls from four split water molecules. A search with that potential then led to a lower form of its top, which DFT confirmed and relaxed. For this record DFT relaxed all but the 52 held atoms of the slab's 103 (Al₃₆H₆O₅₃F₈), in a periodic cell of 10.36 by 10.70 Å at 90° (1.11 nm²) that is 30 Å high.", "dft": "Plane-wave PAW DFT in our DFT code, with a cutoff of 570 eV (around which the plane waves fade out), the Γ point alone, Gaussian smearing of 0.02 eV and a dipole correction. Each gas is one molecule in a box, at the same cutoff. Structures were converged on r²SCAN+rVV10's own forces, to 0.03 eV/Å unless a doubt says otherwise, by our optimiser, in which a learned potential only chooses the next point. Each energy is then a single point with a search for lower electronic states, magnetic ones included. The values in HSE06-D3(BJ), rev-vdW-DF2, RPBE and ωB97M-V are such single points on r²SCAN+rVV10's structures, and not those methods' own minima or saddles. RPBE has no dispersion term, so can put a state that dispersion binds, as it does a large adsorbed molecule, far too high.", "search": "Each changed surface was searched with the potential PET-MAD-S 1.6, learned from r²SCAN without spin, with D3(BJ) added, in 192 to 576 relaxations from random starts, short hot dynamics, ligands placed anew and hops of anions. Only forms in which every ligand is whole and bonded to the reacting atom, and no other metal atom has moved by over 1.6 Å, were counted. Those counts include a deeper search, from new starts and with more moves of anions, for the surface without its Al atom and 3 F. Molecules' shapes and spins were searched with the learned potential OrbMol-v2. DFT relaxed the lowest one or few of each, and its own lowest is given. A lower form may exist."}, "known_errors": ["This sort missed our check against the temperatures at which chlorosilanes and TiCl₄ begin to etch fluoride powders, which tests only an order. Over 17 cases, the energy of an atom's whole removal from one flat face in r²SCAN+rVV10 put 28 of 38 like pairs (74%) in the measured order, where the mark was 75% and chance gives 50%. Those cases rest on seven slabs, and no other ligand or sort of surface was tested.", "A search with twice the effort and another seed led DFT to a form of one of the changed surfaces over 0.1 eV lower in 11 of 46 repeated cases (by up to 1.33 eV). Those repeats were made without any deeper search. On halides, slabs with 1.5 to 2.1 times the atoms changed 12 cases' energies by 0.076 eV on average (2.1% of their mean size), and by at most 0.22. VASP, on the same structures and where it found the same total moments, changed 26 cases' energies by 0.035 eV on average (1.3% of their mean size), and by at most 0.18. A finer k-mesh changed 24 cases' energies by 0.007 eV on average (0.2% of their mean size), and by at most 0.08.", "With two or more ligands on the atom, one search alone can miss a far lower form. ", "Molecules and crystals passed our check of the changes between like cases, against measured or tabulated enthalpies, which include the vibrations that these energies lack. r²SCAN+rVV10's mean errors, with their shares of the enthalpies' mean size, were 0.17 eV (5%) for 19 sublimations of halides, 0.10 eV (9%) for 13 gaseous dimers and adducts, 0.31 eV (33%) for 9 gas reactions that each exchange two to four F for Cl (half of it from InF₃ alone) and 0.33 eV (35%) for 4 reactions that form gaseous acetylacetonates. In the first two groups its values mostly lie above the enthalpies. On r²SCAN+rVV10's structures the four shares were 4, 8, 50 and 52% in HSE06-D3(BJ); 11, 10, 39 and 46% in rev-vdW-DF2; 43, 42, 41 and 53% in RPBE; 4, 5, 35 and 24% in ωB97M-V.", "Energies are electronic ones, extrapolated to no smearing, with no zero-point, thermal or entropy terms and no spin–orbit coupling. They hold for this slab and coverage, and the slab's size wasn't varied for this case.", "These are differences between minima. No barrier was calculated, nor any decomposition of the ligands, and each gas is the one written molecule, though some would condense or form larger ones."], "doubts": ["This is one patch of 1.1 nm² of one glass, whose sites differ from each other and from other patches'."], "values": [{"quantity": "energy to take up the last ligand from its acid", "definition": "[the starting surface] + CH₃OH → [the surface with 1 OCH₃ on its Al atom and 1 F fewer] + HF", "eV": {"r²SCAN+rVV10": 0.09, "HSE06-D3(BJ)": 0.02, "rev-vdW-DF2": 0.15, "RPBE": 0.7, "ωB97M-V": 0.05}, "agreement": "The 4 methods with dispersion agree on the sign, and span 0.13 eV. RPBE, without dispersion, has the same sign as r²SCAN+rVV10."}, {"quantity": "energy for the atom to leave with its ligands", "definition": "[the surface with 1 OCH₃ on its Al atom and 1 F fewer] → [the surface without its Al atom and 3 F] + AlF₂(OCH₃)", "eV": {"r²SCAN+rVV10": 3.72, "HSE06-D3(BJ)": 3.65, "rev-vdW-DF2": 3.07, "RPBE": 1.56, "ωB97M-V": 3.57}, "agreement": "The 4 methods with dispersion agree on the sign, and span 0.65 eV, or 17% of r²SCAN+rVV10's value. RPBE, without dispersion, has the same sign as r²SCAN+rVV10."}, {"quantity": "energy for the atom to leave as its plain halide", "definition": "[the starting surface] → [the surface without its Al atom and 3 F] + AlF₃", "eV": {"r²SCAN+rVV10": 3.32, "HSE06-D3(BJ)": 3.21, "rev-vdW-DF2": 2.76, "RPBE": 1.75, "ωB97M-V": 3.16}, "agreement": "The 4 methods with dispersion agree on the sign, and span 0.56 eV, or 17% of r²SCAN+rVV10's value. RPBE, without dispersion, has the same sign as r²SCAN+rVV10."}, {"quantity": "energy of the whole removal from this site", "definition": "[the starting surface] + CH₃OH → [the surface without its Al atom and 3 F] + AlF₂(OCH₃) + HF", "eV": {"r²SCAN+rVV10": 3.81, "HSE06-D3(BJ)": 3.67, "rev-vdW-DF2": 3.22, "RPBE": 2.27, "ωB97M-V": 3.62}, "agreement": "The 4 methods with dispersion agree on the sign, and span 0.59 eV, or 15% of r²SCAN+rVV10's value. RPBE, without dispersion, has the same sign as r²SCAN+rVV10."}, {"quantity": "dimerisation energy of the product", "definition": "2 AlF₂(OCH₃) → (AlF₂(OCH₃))₂", "eV": {"r²SCAN+rVV10": -3.26, "HSE06-D3(BJ)": -3.12, "rev-vdW-DF2": -2.92, "RPBE": -2.47, "ωB97M-V": -3.15}, "agreement": "The 4 methods with dispersion agree on the sign, and span 0.34 eV, or 10% of r²SCAN+rVV10's value. RPBE, without dispersion, has the same sign as r²SCAN+rVV10."}, {"quantity": "energy to take up the last ligand from another reagent", "definition": "[the starting surface] + Si(CH₃)₃(OCH₃) → [the surface with 1 OCH₃ on its Al atom and 1 F fewer] + SiF(CH₃)₃", "eV": {"r²SCAN+rVV10": -0.46, "HSE06-D3(BJ)": -0.49, "rev-vdW-DF2": -0.35, "RPBE": 0.09, "ωB97M-V": -0.46}, "agreement": "The 4 methods with dispersion agree on the sign, and span 0.14 eV, or 30% of r²SCAN+rVV10's value. RPBE, without dispersion, has the opposite sign to r²SCAN+rVV10."}, {"quantity": "energy of the whole removal from this site by that reagent", "definition": "[the starting surface] + Si(CH₃)₃(OCH₃) → [the surface without its Al atom and 3 F] + AlF₂(OCH₃) + SiF(CH₃)₃", "eV": {"r²SCAN+rVV10": 3.26, "HSE06-D3(BJ)": 3.16, "rev-vdW-DF2": 2.72, "RPBE": 1.65, "ωB97M-V": 3.1}, "agreement": "The 4 methods with dispersion agree on the sign, and span 0.54 eV, or 17% of r²SCAN+rVV10's value. RPBE, without dispersion, has the same sign as r²SCAN+rVV10."}], "states": {"about": "All of these are r²SCAN+rVV10's, unless a key names another method. An atom's number is its place in the cell, and a bonded neighbour is any atom within about 1.3 times the sum of the covalent radii. A slab's gap and edges are those of the whole thin slab at its k-points, surface states and underside included, so they aren't the material's own. Where a molecule has no bound empty level, its LUMO is a state of its box. The dipole is the whole cell's, and is positive where its positive end is on top. Numbers differ from state to state. Positions are those of the reacting atom, its ligands and their bonded neighbours, or of the atoms around a vacancy, with the vacuum along +z.", "each": [{"state": "the starting surface", "formula": "Al₃₆H₆O₅₃F₈", "bonded_neighbours_Å": {"Al84": "F101 1.64, F100 1.75, O86 1.78, O87 1.80"}, "bonds_that_tie_it_to_the_surface_Å": {"Al84": [1.75, 1.78, 1.8]}, "bader_charges_e": {"Al84": 2.6}, "gap_eV": {"r²SCAN+rVV10": 4.63, "HSE06-D3(BJ)": 5.66}, "band_edges_from_the_vacuum_eV": {"r²SCAN+rVV10": {"highest_filled": -8.27, "lowest_empty": -3.63}, "HSE06-D3(BJ)": {"highest_filled": -9.13, "lowest_empty": -3.47}}, "dipole_e_Å": -1.2, "positions_Å": "Al84 7.92 0.13 15.73; O86 7.71 1.89 15.75; O87 6.61 -0.63 14.77; F100 9.49 0.29 14.96; F101 8.12 -0.68 17.14"}, {"state": "the surface with 1 OCH₃ on its Al atom and 1 F fewer", "formula": "Al₃₆CH₉O₅₄F₇", "other_starts_relaxed_by_dft_lie_higher_by_eV": [0.06, 0.06, 0.43], "bonded_neighbours_Å": {"Al84": "F100 1.66, O86 1.83, O87 1.88, O103 1.95, O70 2.02"}, "bonds_that_tie_it_to_the_surface_Å": {"Al84": [1.83, 1.88, 2.02]}, "ligands'_bonds_to_metal_atoms_Å": ["OCH₃: O103–Al63 2.06, O103–Al75 2.04, O103–Al84 1.95"], "rise_from_its_starting_place_Å": -0.34, "bader_charges_e": {"Al84": 2.6, "O103": -1.46, "sum over the ligands": -0.87}, "gap_eV": {"r²SCAN+rVV10": 4.62, "HSE06-D3(BJ)": 5.65}, "band_edges_from_the_vacuum_eV": {"r²SCAN+rVV10": {"highest_filled": -8.23, "lowest_empty": -3.61}, "HSE06-D3(BJ)": {"highest_filled": -9.09, "lowest_empty": -3.44}}, "dipole_e_Å": -1.19, "positions_Å": "Al63 10.98 1.22 13.73; O70 8.72 -1.51 14.03; Al75 9.41 2.49 15.83; Al84 8.17 -0.10 15.39; O86 7.81 1.69 15.41; O87 6.49 -0.68 14.78; F100 8.26 -0.91 16.83; O103 10.00 0.58 15.44; C104 10.90 -0.07 16.39; H105 10.81 -1.14 16.30; H106 11.93 0.24 16.18; H107 10.62 0.24 17.39"}, {"state": "CH₃OH", "formula": "CH₄O", "bonded_neighbours_Å": {"H1": "O2 0.96"}, "bader_charges_e": {"H1": 0.56, "O2": -1.11}}, {"state": "HF", "formula": "HF", "bonded_neighbours_Å": {"H1": "F2 0.92"}, "bader_charges_e": {"H1": 0.72, "F2": -0.72}}, {"state": "the surface without its Al atom and 3 F", "formula": "Al₃₅H₆O₅₃F₅", "other_starts_relaxed_by_dft_lie_higher_by_eV": [0.28, 0.71], "bonded_neighbours_Å": {"O84": "Al82 1.69, Al75 1.70", "Al82": "O74 1.68, O84 1.69, O53 1.78, O85 1.92", "Al72": "O74 1.68, O78 1.76, O70 1.80, O59 1.88", "O85": "Al60 1.76, Al51 1.79, Al82 1.92", "Al63": "O77 1.72, O52 1.79, O66 1.80, O48 1.81", "Al60": "O67 1.76, O85 1.76, O47 1.77, O48 1.79", "Al62": "O80 1.75, O67 1.79, O53 1.79, O69 1.83", "Al51": "O85 1.79, O38 1.80, O64 1.82, O59 1.85"}, "gap_eV": {"r²SCAN+rVV10": 4.07, "HSE06-D3(BJ)": 5.1}, "dipole_e_Å": -1.22, "positions_Å": "Al51 5.98 -0.50 11.75; Al60 8.16 1.92 12.06; Al62 6.11 3.45 13.72; Al63 11.06 1.40 13.57; Al72 7.09 -2.19 13.90; Al82 6.81 0.66 14.44; O84 8.17 1.27 15.23; O85 7.17 0.56 12.56"}, {"state": "AlF₂(OCH₃)", "formula": "AlCH₃OF₂", "bonded_neighbours_Å": {"Al1": "F3 1.63, F2 1.64, O4 1.66"}, "bader_charges_e": {"Al1": 2.58, "F2": -0.88, "F3": -0.87, "O4": -1.43}, "homo_lumo_gap_eV": {"r²SCAN+rVV10": 5.98, "HSE06-D3(BJ)": 6.8}, "positions_Å": "Al1 8.29 7.41 8.48; F2 7.23 7.24 9.72; F3 9.47 6.30 8.31; O4 8.18 8.67 7.41; C5 7.32 9.78 7.26; H6 6.86 9.76 6.27; H7 6.53 9.79 8.02; H8 7.90 10.71 7.36"}, {"state": "AlF₃", "formula": "AlF₃", "bonded_neighbours_Å": {"Al1": "F4 1.63, F3 1.63, F2 1.63"}, "bader_charges_e": {"Al1": 2.6, "F4": -0.87}}, {"state": "(AlF₂(OCH₃))₂", "formula": "Al₂C₂H₆O₂F₄", "bonded_neighbours_Å": {"Al1": "F3 1.64, F2 1.64, O4 1.81, O12 1.81", "Al9": "F11 1.64, F10 1.64, O12 1.81, O4 1.81"}, "bader_charges_e": {"Al1": 2.6, "Al9": 2.6, "F11": -0.88, "O12": -1.47}}, {"state": "Si(CH₃)₃(OCH₃)", "formula": "SiC₄H₁₂O", "bonded_neighbours_Å": {"Si1": "O14 1.65, C6 1.86, C10 1.87, C2 1.87"}, "bader_charges_e": {"Si1": 3.05, "C10": -0.73, "O14": -1.42}}, {"state": "SiF(CH₃)₃", "formula": "SiC₃H₉F", "bonded_neighbours_Å": {"Si1": "F2 1.61, C11 1.86, C3 1.86, C7 1.86"}, "bader_charges_e": {"Si1": 3.06, "F2": -0.88, "C11": -0.75}}]}, "run_times": ["r²SCAN+rVV10 relaxation in our DFT code, with the learned potential PET-MAD choosing the steps, 11 runs (99 to 107 atoms): 34 to 153 s each on 16 vCPUs (AMD EPYC, Intel Xeon, Intel Xeon 6975P-C).", "r²SCAN+rVV10 single point in our DFT code, with a search for lower electronic states, 11 runs (99 to 107 atoms): 38 to 147 s each on 16 vCPUs (AMD EPYC, Intel Xeon).", "search for low forms with the learned potential PET-MAD and D3(BJ), 5 runs (99 to 107 atoms): 2,255 to 3,803 s each on 16 vCPUs (AMD EPYC).", "search for low forms with the learned potential PET-MAD and D3(BJ) (103 atoms): 2,153 s on 32 vCPUs (Intel Xeon).", "rev-vdW-DF2 single point in our DFT code, with a search for lower electronic states, 4 runs (99 to 107 atoms): 43 to 75 s each on 16 vCPUs (AMD EPYC, Intel Xeon).", "RPBE single point in our DFT code, with a search for lower electronic states, 4 runs (99 to 107 atoms): 21 to 43 s each on 16 vCPUs (AMD EPYC, Intel Xeon).", "HSE06-D3(BJ) single point in our DFT code, with a search for lower electronic states, 2 runs (99 to 103 atoms): 13 to 14 s each on one H200.", "ωB97M-V single point in our DFT code, with a search for lower electronic states, 2 runs (99 to 103 atoms): 22 to 26 s each on one H200.", "HSE06-D3(BJ) single point in our DFT code, with a search for lower electronic states, 2 runs (99 to 107 atoms): 201 to 328 s each on 16 vCPUs (Intel Xeon).", "ωB97M-V single point in our DFT code, with a search for lower electronic states, 2 runs (99 to 107 atoms): 531 to 584 s each on 16 vCPUs (Intel Xeon).", "search for a molecule's low forms with the learned potential OrbMol-v2, 7 runs (2 to 18 atoms): 9 to 62 s each on 8 vCPUs (AMD EPYC, Intel Xeon).", "r²SCAN+rVV10 relaxation of a molecule in our DFT code, with the learned potential OrbMol-v2 choosing the steps, 7 runs (2 to 18 atoms): 12 to 33 s each on 16 vCPUs (AMD EPYC).", "r²SCAN+rVV10 single point of a molecule in our DFT code, with a search for lower electronic states, 6 runs (2 to 18 atoms): 29 to 62 s each on 8 vCPUs (AMD EPYC).", "rev-vdW-DF2 single point of a molecule in our DFT code, with a search for lower electronic states, 6 runs (2 to 18 atoms): 18 to 36 s each on 8 vCPUs (AMD EPYC).", "RPBE single point of a molecule in our DFT code, with a search for lower electronic states, 6 runs (2 to 18 atoms): 9 to 18 s each on 8 vCPUs (AMD EPYC).", "HSE06-D3(BJ) single point of a molecule in our DFT code, with a search for lower electronic states, 5 runs (2 to 14 atoms): 19 to 38 s each on 8 vCPUs (AMD EPYC).", "ωB97M-V single point of a molecule in our DFT code, with a search for lower electronic states, 3 runs (2 to 6 atoms): 63 to 80 s each on 8 vCPUs (AMD EPYC).", "a run of our DFT code that needed more memory, 2 runs (8 to 14 atoms): 55 to 80 s each on 8 vCPUs (AMD EPYC).", "ωB97M-V single point of a molecule in our DFT code, with a search for lower electronic states, 4 runs (8 to 18 atoms): 14 to 20 s each on one H200.", "r²SCAN+rVV10 single point of a molecule in our DFT code, with a search for lower electronic states (16 atoms): 90 s on 16 vCPUs (Intel Xeon).", "rev-vdW-DF2 single point of a molecule in our DFT code, with a search for lower electronic states (16 atoms): 31 s on 16 vCPUs (Intel Xeon).", "RPBE single point of a molecule in our DFT code, with a search for lower electronic states (16 atoms): 19 s on 16 vCPUs (AMD EPYC).", "HSE06-D3(BJ) single point of a molecule in our DFT code, with a search for lower electronic states, 2 runs (16 to 18 atoms): 10 s each on one H200."]}